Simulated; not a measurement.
{"formula": "NbSe2", "space_group": "P6_3/mmc", "property": "one free layer's structure and bands, and the energy to peel it off the crystal", "of": {"layer": "kind 1 of 2"}, "method": {"name": "r²SCAN+rVV10", "program": "dft", "known_error": "Layers with moments or a Hubbard U are all but untested against measurement, and in our tests of r²SCAN+rVV10 on others its exfoliation energies lay within the wide scatter of measurements for three crystals and 35% under the one measurement for a fourth, and of gapless layers only graphene has been compared, whose work function it put 0.3 eV too low."}, "notes": ["Those differ slightly, which adds to the error of any difference between the runs, and can by itself fail a check.", "The layer's values leave out spin–orbit coupling.", "The free layer keeps the order of spins that it has within the crystal, and no other was tried.", "r²SCAN can give a metal moments that the real one lacks, so the layer's may be false, and so may the bands that it has with them.", "The crystal's spins or orbitals distort it. The bulk structure given here averages that out, but the layer keeps it, and its strain and contacts are counted from the distorted crystal.", "The crystal has layers of more than one kind, which stay unlike when they are free, so the energies and the spacing are their means.", "The shortest contact between the crystal's layers is Se–Se.", "The layer was relaxed with about 14 Å of vacuum between its images, keeping its symmetry, and wasn't tested for distortions or unstable vibrations. Its cell is converged to about 0.3% by its stress, with any steps made between relaxations in fixed cells.", "The space group and the ground state are the bulk crystal's, as are the sizes of the errors in the later notes, though their warnings about the method hold for the layer too.", "The remaining notes are on the crystal's structure and ground state.", "r²SCAN+rVV10 can give a metal moments that are too large, or that the real one lacks, and can choose the wrong order."], "caution": "The crystal's structure or ground state is in some doubt; see the notes after the results.", "structure": {"free_layer": {"layer_group_in_its_standard_setting": "p-3m1", "cell": {"a": 3.494, "b": 12.099, "gamma": 90.0}, "columns": ["element", "x", "y", "height_Å"], "atoms": [["Nb", 0.0, 0.0, 0.0], ["Nb", 0.0, 0.5, 0.0], ["Nb", 0.5, 0.25, 0.0], ["Nb", 0.5, 0.75, 0.0], ["Se", 0.0, 0.3334, -1.644], ["Se", 0.0, 0.8334, -1.644], ["Se", 0.5, 0.0834, -1.644], ["Se", 0.5, 0.5834, -1.644], ["Se", 0.0, 0.1666, 1.644], ["Se", 0.0, 0.6666, 1.644], ["Se", 0.5, 0.4166, 1.644], ["Se", 0.5, 0.9166, 1.644]], "relaxed_in": "r²SCAN+rVV10"}, "bulk_crystal": {"cell": {"a": 3.481, "c": 25.187}, "sites": [["Nb", "2a", 0, 0, 0], ["Nb", "2b", 0, 0, 0.25], ["Se", "4f", "1/3", "2/3", 0.0655], ["Se", "4f", "1/3", "2/3", 0.6842]], "relaxed_in": "r²SCAN+rVV10", "starting_structure": "a calculated one from the Materials Project"}}, "values": {"exfoliation_energy_meV_per_Å2": 25.1, "exfoliation_energy_meV_per_atom": 88, "layer_band_gap_eV": 0.0, "layer_states_at_fermi_level_per_eV_per_atom": 0.67, "layer_work_function_eV": 5.06, "layer_magnetic_order": "antiferromagnetic", "layer_thickness_between_outermost_nuclei_Å": 3.29, "layer_strain_when_freed_percent": {"least": 0.3, "greatest": 0.4}, "layer_spacing_in_the_crystal_Å": 6.3, "shortest_contact_between_layers_Å": 3.6}, "ground_state": {"method": "r²SCAN+rVV10", "program": "dft", "energy_above_hull_meV_per_atom": 21, "magnetic_order": "antiferromagnetic"}, "notes_on_the_results": {"notes": ["The cell given is the layer's magnetic one, with 4 times the area of its chemical cell.", "The remaining notes are on the crystal's structure and ground state.", "The crystal lies 21 meV per atom above another structure of this formula, a measured one (COD 1539310) in space group P6_3/mmc too but with its atoms arranged differently.", "In its magnetic order, a distortion shifts atoms by up to 0.01 Å, which is averaged out in the structure that is given."]}, "run_times": {"this_property": ["r²SCAN+rVV10 single point, 8 runs (spin-polarised): from 16 s (12 atoms, 80 k-points, cell with vacuum) to 5.8 min (48 atoms, 240 k-points) on 16 vCPUs (AMD EPYC), summing to 24 min.", "r²SCAN+rVV10 single point (48 atoms, 240 k-points, spin-polarised): 8.9 min on 32 vCPUs (Intel Xeon).", "r²SCAN+rVV10 single point (12 atoms, 27 k-points, spin-polarised, cell with vacuum): 29 s on 4 vCPUs (AMD EPYC).", "r²SCAN+rVV10 relaxation in a fixed cell, 8 runs (12 atoms, 80 k-points, spin-polarised, cell with vacuum): from 17 s (4 steps) to 42 s (2 steps) on 16 vCPUs, summing to 3.3 min.", "r²SCAN+rVV10 single point with band energies, 3 runs (12 atoms, spin-polarised, cell with vacuum): from 41 s (27 k-points, bands at 54 k-points) to 55 s (80 k-points, bands at 107 k-points) on 16 vCPUs (AMD EPYC), summing to 2.5 min.", "HSE06 single point with band energies (12 atoms, 10 k-points, bands at 7 k-points, spin-polarised, cell with vacuum): 91 s on 32 vCPUs (AMD EPYC).", "PBEsol+U single point, 7 runs (6 k-points, spin-polarised): from 10 s (12 atoms, cell with vacuum) to 66 s (48 atoms) on 4 vCPUs (AMD EPYC), summing to 4.9 min.", "HSE06 single point (12 atoms, 10 k-points, spin-polarised, cell with vacuum): 2.8 min on 32 vCPUs (AMD EPYC).", "HSE06 single point with band energies, 2 runs (48 atoms, 10 k-points, bands at 3 k-points, spin-polarised): 92 min to 2.0 h each on 32 vCPUs (AMD EPYC).", "PBEsol+U search for the lowest filling of the orbitals (48 atoms, 6 k-points, spin-polarised, light settings): 9.2 min on 16 vCPUs (AMD EPYC).", "Together these used 131 vCPU-hours."]}}